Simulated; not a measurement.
{"formula": "Tl2PbNiF6", "space_group": "Pmmn", "property": "refractive index and optical absorption", "method": {"name": "r²SCAN+U by independent particles, moved to HSE06's gap, without excitons, local fields, phonons or spin–orbit coupling", "program": "dft", "known_error": "We have no test on magnets, and in our tests on 54 other crystals with direct gaps over 1.2 eV, it missed the refractive index measured below the gap by 3% on average."}, "notes": ["In a magnet one shift for all transitions is crude, and those within an ion's own shell, which colour many such crystals, are missing. If p, d or f levels of Tl and Pb form a band edge, spin–orbit coupling mixes them, which can brighten a weak or forbidden transition, though not one that parity forbids, and can shrink the spread between polarisations.", "Spin–orbit coupling, which is left out, narrows the band gap by an estimated 0.23 eV, and may move the onsets by as much.", "The onsets share the error of HSE06's gap. In our tests on 44 magnetic insulators of 3d metals, HSE06 missed the measured gap, mostly an edge of absorption, by 0.7 eV on average, and was usually too wide.", "The remaining notes are on the crystal's structure and ground state.", "In our tests on five chlorides and bromides, the gap in r²SCAN with a U was up to 1.5 eV too narrow. We have tested no fluoride, whose gap may be several eV too narrow.", "With spin–orbit coupling a gap in r²SCAN+U is usually too narrow, so it needn't be nearer the real one than the gap without.", "r²SCAN+U can choose the wrong magnetic order, or give one to a crystal that really has none."], "caution": "The crystal's structure or ground state is in some doubt; see the notes after the results.", "structure": {"origin_choice": 2, "cell": {"a": 5.999, "b": 8.748, "c": 6.554}, "sites": [["Tl", "4e", 0.25, 0.0229, 0.2112], ["Pb", "2a", 0.25, 0.25, 0.7117], ["Ni", "2b", 0.25, 0.75, 0.7807], ["F", "4e", 0.25, 0.5198, 0.7965], ["F", "4f", 0.5043, 0.25, 0.0059], ["F", "4f", 0.5093, 0.25, 0.4289]], "relaxed_in": "r²SCAN+U (U = 2.4 eV on Ni)", "starting_structure": "a calculated one from the Alexandria database"}, "values": {"refractive_index_at_long_wavelengths": 1.84, "electronic_permittivity": 3.38, "refractive_index_at_589_nm": 1.88, "birefringence_at_long_wavelengths": 0.003, "birefringence_at_589_nm": 0.002, "abbe_number": 29, "onset_of_direct_absorption_at_1_per_μm_eV": 4.83, "onset_above_band_gap_eV": 0.17, "onset_of_direct_absorption_at_10_per_μm_eV": 5.4, "direct_absorption_at_589_nm_per_μm": 0, "efficiency_of_an_ideal_solar_cell_0.5_μm_thick_by_direct_absorption_percent": 0.0}, "ground_state": {"method": "r²SCAN+U", "program": "dft", "energy_above_hull_meV_per_atom": 36, "magnetic_order": "antiferromagnetic"}, "notes_on_the_results": {"notes": ["Every transition is moved up by 0.83 eV, which makes the least direct gap 4.76 eV, as in HSE06. The band gap in HSE06 is 4.66 eV, and without phonons nothing is absorbed between the two.", "The transition across r²SCAN+U's least direct gap is weak: its Kane energy 2|p|²/m is 0.20 eV, as a mean over polarisations (0.57 along a, 0.00 along b and 0.03 along c). The first transition at that point whose mean Kane energy is 1 eV or more lies 0.74 eV higher.", "Some polarisation reaches 1 per μm at 4.77 eV, and at 4.86 eV all of them do, a spread of 0.09 eV. By axis, it is first reached at 4.77 eV along a, 4.86 eV along b and 4.84 eV along c.", "Up to 12 eV, the mean ε₂, smoothed by 0.1 eV, has peaks of 4.3 at 6.8 eV and 4.3 at 9.0 eV.", "The remaining notes are on the crystal's structure and ground state.", "The ground state's band edges weren't searched for again with spin–orbit coupling, so its gap with that may be too wide."]}, "run_times": {"this_property": ["HSE06 single point with band energies (40 atoms, 18 k-points, bands at 9 k-points, spin-polarised): 2.2 min on 32 vCPUs (Intel Xeon).", "r²SCAN+U single point with independent-particle optics (40 atoms, 60 k-points, 30-point k-mesh for the optics, 358 bands, k·p interpolation between the k-points, spin-polarised): 3.8 min on 16 vCPUs (Intel Xeon).", "r²SCAN+U single point with independent-particle optics (40 atoms, 60 k-points, 1 k-point for the optics, 95 empty bands, spin-polarised): 93 s on 16 vCPUs (Intel Xeon).", "Together these used 2.6 vCPU-hours."]}}